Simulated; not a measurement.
{"material": "Ta₂Ni on diamond(111)", "family": "contacts to diamond", "design": {"semiconductor": "diamond", "face": "(111)", "contact": "Ta2Ni", "termination": null}, "name": "Ta₂Ni on diamond(111)", "semiconductor": "diamond", "semiconductor_face": "(111)", "contact": "Ta2Ni", "contact_structure": "relaxed from COD 1524530", "contact_space_group": "I4/mcm", "spin": "none, so any magnetic order is left out", "terminating_element": null, "segregated_element": null, "method": "Periodic cells of alternating semiconductor and contact, each with two interfaces and its own orientation of the contact, which takes the strain. The learned potential PET-MAD chose each cell's endings and arrangement. Our DFT code then relaxed all but the semiconductor's middle in r²SCAN (PAW, 480 eV). A barrier joins r²SCAN's Fermi level to the bulk's HSE06 band edges through the electrostatic potential in that middle, with spin–orbit coupling in the valence edge. It and the interface energy are means of the cell's two interfaces. The interface energy is against the bulk semiconductor and the strained contact, whose strain energy is the learned potential's, at the chemical potentials given, which are in the middle of any range that is left free, and against the pure element for any added atoms. That with no reservoir has each cell at the potentials that favour it least, of those that the two crystals allow. A relaxation has settled once its forces are under 0.12 eV/Å and the next step promises under 0.03 eV, or once they are under 0.35 eV/Å and two steps have gained under 0.03 eV.", "check_against_measurements": {"summary": "This method failed its comparison with measurements on such contacts. Against published hole barriers of 38 contacts on bare or terminated diamond, it was 0.62 eV off (root mean square), and 0.31 eV too high on average. The difference between two contacts or terminations was 0.66 eV off, which ties with the 0.67 eV of predicting none. Compounds and interface energies are unchecked. That comparison came before terminated faces were made to keep their order, and a rerun of most of those cases was no better. The calculated gap is 5.30 eV, against a measured 5.47 (as quoted by Baumann and Nemanich, Journal of Applied Physics 83, 2072, 1998). So these values are this method's, and aren't known to be a real contact's.", "properties": {}}, "notes": ["with one cell, the barrier is that of the arrangement found, and another search could give a different one", "every interface is clean and at 0 K; the search lets the outer 3 to 4 Å of each crystal mix, which for a reactive metal can take up most or all of the contact, as that may be only 11 Å thick", "the search is short and can miss the lowest arrangement, and the barriers have no image lowering or band bending", "the k-mesh is shifted to leave out the zone's centre, so states at a band's very edge aren't sampled; a negative barrier means that the Fermi level lies in the band, and its size is rough", "VASP supplied the band edges' small steps from the k-mesh to the true extrema, and the spin–orbit shift"], "electron_barrier_eV": 3.91, "hole_barrier_eV": 1.38, "hse06_band_gap_eV": 5.3, "interface_energy_J_per_m2": 2.28, "interface_energy_with_no_reservoir_J_per_m2": 2.42, "values_are": "means over the cells", "cells_without_a_result": 0, "barrier_standard_error_eV": 0.14, "barrier_standard_error_is": "from the 0.14 eV by which such a contact's cells usually scatter", "chemical_potentials_against_the_elements_eV": {"C": 0.0, "Ta": -0.19, "Ni": -0.38}, "cells": [{"contact_face": "(110)", "contact_strains_percent": [4.0, -0.3], "area_angstrom2": 22.0, "formula": "C74Ni6Ta14", "electron_barrier_eV": 3.91, "hole_barrier_eV": 1.38, "interface_energy_J_per_m2": 2.28, "k_mesh": [6, 6, 1], "largest_force_eV_per_angstrom": 0.306, "relaxation_settled": true, "thickest_mixed_layer_angstrom": 0.0, "contact_atoms": 20, "contact_atoms_over_3.6_angstrom_from_the_semiconductors": 11, "structure_from_the_learned_potential": {"lattice_angstrom": [[5.035, 0.0, 0.0], [-2.518, 4.361, 0.0], [1.375, -2.121, 33.683]], "species": ["Ta", "Ta", "Ta", "C", "C", "C", "C", "C", "C", "C", "C", "C", "C", "C", "C", "C", "C", "C", "C", "C", "C", "C", "C", "C", "C", "C", "C", "C", "C", "C", "C", "C", "C", "C", "C", "C", "C", "C", "C", "C", "C", "C", "C", "C", "C", "C", "C", "C", "C", "C", "C", "C", "C", "C", "C", "C", "C", "C", "C", "C", "C", "C", "C", "C", "C", "C", "C", "C", "C", "C", "C", "C", "C", "C", "C", "C", "C", "Ta", "Ta", "Ta", "Ni", "Ni", "Ta", "Ta", "Ta", "Ta", "Ni", "Ni", "Ta", "Ta", "Ta", "Ta", "Ni", "Ni"], "cartesian_positions_angstrom": [[3.876, 0.405, -11.829], [1.404, 1.908, -10.442], [-1.195, 3.325, -10.374], [3.723, 0.975, -9.941], [0.029, 2.888, -8.485], [2.51, 2.892, -8.488], [3.775, 0.758, -8.484], [1.259, 0.7, -8.482], [-1.252, 3.613, -7.999], [1.267, 3.643, -7.995], [0.013, 1.446, -7.959], [2.51, 1.445, -7.944], [1.265, 3.636, -6.432], [-1.253, 3.622, -6.42], [0.009, 1.447, -6.415], [2.518, 1.447, -6.412], [5.043, -0.008, -5.911], [-1.255, 2.173, -5.91], [2.52, -0.009, -5.915], [1.264, 2.18, -5.902], [2.518, -0.007, -4.37], [3.777, 2.178, -4.366], [0.002, -0.004, -4.368], [1.261, 2.178, -4.365], [1.259, 0.722, -3.852], [0.001, 2.901, -3.854], [3.778, 0.723, -3.86], [2.519, 2.905, -3.852], [1.259, 0.727, -2.313], [0.0, 2.907, -2.313], [3.777, 0.727, -2.313], [2.518, 2.907, -2.313], [2.518, 1.454, -1.799], [1.259, 3.634, -1.799], [0.0, 1.454, -1.799], [-1.259, 3.634, -1.799], [2.518, 1.454, -0.257], [1.259, 3.634, -0.257], [0.0, 1.454, -0.257], [-1.259, 3.634, -0.257], [-1.259, 2.18, 0.257], [-2.518, 4.361, 0.257], [1.259, 2.18, 0.257], [0.0, 4.361, 0.257], [-1.259, 2.18, 1.799], [-2.518, 4.361, 1.799], [1.259, 2.18, 1.799], [0.0, 4.361, 1.799], [0.0, 2.907, 2.313], [1.259, 0.727, 2.313], [2.518, 2.907, 2.313], [3.777, 0.727, 2.313], [0.003, 2.912, 3.857], [1.264, 0.726, 3.85], [2.522, 2.907, 3.852], [3.782, 0.728, 3.853], [1.266, 3.634, 4.368], [-1.26, 3.638, 4.366], [0.009, 1.453, 4.366], [2.521, 1.453, 4.36], [-1.256, 3.646, 5.904], [2.526, 1.454, 5.904], [1.268, 3.641, 5.914], [0.011, 1.455, 5.914], [-1.25, 2.194, 6.4], [0.004, 4.359, 6.417], [1.273, 2.183, 6.424], [0.002, 0.005, 6.433], [-1.25, 2.194, 7.935], [0.002, 4.357, 7.956], [-0.006, 0.008, 7.999], [1.275, 2.179, 8.004], [3.752, 0.755, 8.469], [0.015, 2.902, 8.475], [2.541, 2.917, 8.484], [1.265, 0.702, 8.481], [3.592, 0.906, 9.931], [1.502, 1.975, 10.376], [-1.089, 3.374, 10.438], [4.015, 0.479, 11.82], [0.233, 2.666, 12.505], [1.478, 0.483, 12.511], [2.754, 2.634, 13.316], [0.267, 4.144, 14.688], [0.174, 1.181, 14.694], [2.746, 2.654, 16.085], [1.482, 0.475, 16.839], [0.224, 2.656, 16.839], [4.003, 0.471, 17.6], [1.526, 1.961, 18.987], [-1.085, 3.359, 18.993], [4.018, 0.455, 20.367], [0.211, 2.651, 21.172], [1.483, 0.483, 21.169]]}, "structure_relaxed_in_r2scan": {"lattice_angstrom": [[5.035, 0.0, 0.0], [-2.518, 4.361, 0.0], [1.295, -2.288, 33.806]], "species": ["Ta", "Ta", "Ta", "C", "C", "C", "C", "C", "C", "C", "C", "C", "C", "C", "C", "C", "C", "C", "C", "C", "C", "C", "C", "C", "C", "C", "C", "C", "C", "C", "C", "C", "C", "C", "C", "C", "C", "C", "C", "C", "C", "C", "C", "C", "C", "C", "C", "C", "C", "C", "C", "C", "C", "C", "C", "C", "C", "C", "C", "C", "C", "C", "C", "C", "C", "C", "C", "C", "C", "C", "C", "C", "C", "C", "C", "C", "C", "Ta", "Ta", "Ta", "Ni", "Ni", "Ta", "Ta", "Ta", "Ta", "Ni", "Ni", "Ta", "Ta", "Ta", "Ta", "Ni", "Ni"], "cartesian_positions_angstrom": [[3.815, 0.735, -11.857], [1.382, 2.153, -10.424], [-1.208, 3.576, -10.374], [3.693, 0.772, -9.933], [0.026, 2.895, -8.509], [2.514, 2.901, -8.494], [3.767, 0.735, -8.47], [1.259, 0.738, -8.498], [-1.25, 3.632, -8.002], [1.263, 3.636, -7.975], [0.002, 1.454, -7.973], [2.514, 1.454, -7.953], [1.264, 3.633, -6.425], [-1.256, 3.634, -6.427], [0.004, 1.451, -6.421], [2.514, 1.454, -6.414], [5.036, -0.002, -5.907], [-1.258, 2.178, -5.92], [2.522, -0.002, -5.92], [1.26, 2.181, -5.901], [2.518, -0.002, -4.375], [3.778, 2.182, -4.374], [0.0, 0.001, -4.364], [1.257, 2.182, -4.362], [1.261, 0.726, -3.855], [-0.002, 2.909, -3.854], [3.775, 0.728, -3.858], [2.519, 2.907, -3.854], [1.259, 0.727, -2.313], [0.0, 2.907, -2.313], [3.777, 0.727, -2.313], [2.518, 2.907, -2.313], [2.518, 1.454, -1.799], [1.259, 3.634, -1.799], [0.0, 1.454, -1.799], [-1.259, 3.634, -1.799], [2.518, 1.454, -0.257], [1.259, 3.634, -0.257], [0.0, 1.454, -0.257], [-1.259, 3.634, -0.257], [-1.259, 2.18, 0.257], [-2.518, 4.361, 0.257], [1.259, 2.18, 0.257], [0.0, 4.361, 0.257], [-1.259, 2.18, 1.799], [-2.518, 4.361, 1.799], [1.259, 2.18, 1.799], [0.0, 4.361, 1.799], [0.0, 2.907, 2.313], [1.259, 0.727, 2.313], [2.518, 2.907, 2.313], [3.777, 0.727, 2.313], [-0.001, 2.914, 3.858], [1.255, 0.732, 3.853], [2.516, 2.916, 3.855], [3.778, 0.731, 3.856], [1.258, 3.638, 4.374], [-1.262, 3.642, 4.368], [0.001, 1.459, 4.372], [2.515, 1.459, 4.36], [-1.262, 3.646, 5.909], [2.518, 1.459, 5.904], [1.259, 3.642, 5.92], [0.001, 1.459, 5.918], [-1.26, 2.193, 6.409], [-0.002, 4.368, 6.421], [1.264, 2.183, 6.428], [-0.004, 0.008, 6.432], [-1.257, 2.195, 7.946], [-0.003, 4.363, 7.967], [-0.008, 0.009, 7.991], [1.259, 2.182, 8.005], [3.757, 0.755, 8.472], [-0.001, 2.914, 8.499], [2.53, 2.919, 8.495], [1.258, 0.703, 8.509], [3.678, 0.862, 9.937], [1.376, 2.07, 10.384], [-1.219, 3.487, 10.418], [3.826, 0.667, 11.859], [0.076, 2.816, 12.528], [1.322, 0.63, 12.531], [2.573, 2.838, 13.35], [0.138, 4.269, 14.736], [0.036, 1.284, 14.742], [2.602, 2.793, 16.125], [1.345, 0.607, 16.908], [0.087, 2.785, 16.905], [3.859, 0.608, 17.686], [1.412, 2.079, 19.078], [-1.212, 3.459, 19.074], [3.858, 0.625, 20.46], [0.084, 2.778, 21.28], [1.355, 0.597, 21.282]]}}], "notes_on_the_results": {"notes": ["the search could add or remove atoms at the chemical potentials given, as if from a reservoir, and the interface energy includes what that gained; had the two crystals been their only source, with pure elements left over, the same cells would give 2.42 J/m², or less if those elements reacted in turn"]}, "run_times": ["structure search with the learned potential PET-MAD, 2 runs (94 to 168 atoms): 451 to 864 s each on 16 vCPUs (AMD EPYC, Intel Xeon).", "r²SCAN relaxation in our DFT code (94 atoms): 186 s on 16 vCPUs (Intel Xeon).", "r²SCAN single point in our DFT code (94 atoms): 262 s on 16 vCPUs (AMD EPYC)."]}